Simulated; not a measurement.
{"formula": "PSI", "space_group": "P2_12_12_1", "property": "relaxed structure and formation energy", "method": {"name": "r²SCAN+rVV10", "program": "dft", "known_error": "On crystals of molecules or chains in our tests, it missed measured formation enthalpies by 0.07 eV per atom and volumes by 3% on average. Its competing phases and elements may have used any of our builds. Put on one zero, their energies agreed within 0.13 meV per atom in nine of ten, but about one magnetic run in fifty ended in another state."}, "notes": ["The values with spin–orbit coupling rest on a further run, with no atom moved. All the others leave it out.", "The hull is built from a list of measured and predicted phases of these elements, in the same method. Most of those were relaxed by a learned potential and then loosely by DFT, which in a few left the potential's cell as it was.", "The gap in r²SCAN+rVV10 is typically 20 to 30% too narrow, by our tests.", "With spin–orbit coupling a gap in r²SCAN+rVV10 is usually too narrow, so it needn't be nearer the real one than the gap without."], "values": {"formation_energy_eV_per_atom": -0.143, "energy_above_hull_meV_per_atom": 6, "cohesive_energy_eV_per_atom": 2.84, "band_gap_eV": 2.27, "gap_is_direct": true, "least_direct_gap_eV": 2.27, "density_g_per_cm3": 3.62, "volume_Å3_per_atom": 29.06, "magnetic_order": "none", "formation_energy_with_spin_orbit_eV_per_atom": -0.14, "band_gap_with_spin_orbit_eV": 2.13, "least_direct_gap_with_spin_orbit_eV": 2.15, "dimensions_of_bonding": 1, "is_polar": false, "nearest_neighbours_Å": {"P–S": 2.12, "P–I": 2.51}, "neighbours": {"P": "2 S at 2.12 and 2.14 Å (103° apart) and 1 I at 2.51 Å", "S": "2 P at 2.12 and 2.14 Å (105° apart)", "I": "1 P at 2.51 Å"}, "lowest_mixture_of_other_formulas": [{"formula": "P4S3I2", "space_group": "P-1", "share_of_atoms": 0.364, "formation_energy_eV_per_atom": -0.153, "structure_is_from": "the Materials Project"}, {"formula": "P4S7", "space_group": "P2_1/c", "share_of_atoms": 0.333, "formation_energy_eV_per_atom": -0.223, "structure_is_from": "the Materials Project"}, {"formula": "PI5", "space_group": "Pbcm", "share_of_atoms": 0.303, "formation_energy_eV_per_atom": -0.065, "structure_is_by_analogy": true}], "energy_above_that_mixture_meV_per_atom": 6}, "structure": {"cell": {"a": 4.501, "b": 9.148, "c": 8.469}, "sites": [["P", "4a", 0.0645, 0.1466, 0.0983], ["S", "4a", 0.2268, 0.1946, 0.8664], ["I", "4a", 0.2017, 0.4179, 0.4839]], "relaxed_in": "r²SCAN+rVV10", "before_relaxation": {"source": "a calculated one from the Alexandria database", "space_group": "P2_12_12_1", "cell": {"a": 4.792, "b": 9.245, "c": 9.777}, "sites": [["P", "4a", 0.0443, 0.1546, 0.0874], ["S", "4a", 0.2122, 0.1944, 0.8871], ["I", "4a", 0.1815, 0.4185, 0.4747]]}}, "notes_on_the_results": {"notes": ["DFT reaches this structure both by itself and after a learned potential has taken the relaxation's first steps. No distortion of lower symmetry was looked for, except any that an order of spins or orbitals brings, so the crystal may be unstable against one.", "Through its 2 S and 1 I, P shares corners with 2 P (P–S–P 105°).", "The strongest bonds, judged by their lengths, form chains, and the shortest contact between those is S–I at 3.80 Å.", "The formation energy is relative to black P (measured enthalpies usually start from red P or else from white P, which lies higher), orthorhombic S₈ and solid I₂.", "Another structure of this formula, one from our own calculations in space group P2_1/c, lies 1 meV per atom below the crystal, which counts as a tie, and has nearly the same volume.", "No moments survive from a start with parallel spins.", "The band gap is direct, at the zone-boundary point k = (0, 0, 0.5). The conduction bands are as low at a point near k = (0, 0.25, 0.42), to within 0.01 eV. Here k is in the reciprocal axes of the conventional cell."]}, "run_times": {"relaxation_and_ground_state": ["The learned potential PET-MAD, first guess at the structure, which DFT may not use (12 atoms): 18 s on 4 vCPUs (AMD EPYC).", "r²SCAN+rVV10 single point, 3 runs (12 atoms, 24 k-points): from 16 s to 21 s (spin-polarised) on 4 vCPUs (Intel Xeon), summing to 57 s.", "r²SCAN+rVV10 relaxation, 3 runs (12 atoms): from 23 s (16 k-points, 6 steps) to 40 s (24 k-points, 7 steps) on 4 vCPUs (Intel Xeon), summing to 97 s.", "r²SCAN+rVV10 relaxation (12 atoms, 108 k-points, 2 steps): 8 s on 16 vCPUs (Intel Xeon).", "r²SCAN+rVV10 single point with band energies, 2 runs (12 atoms, 45 k-points): 5 s (bands at 29 k-points) and 13 s (bands at 54 k-points) on 16 vCPUs.", "r²SCAN+rVV10 single point with band energies (12 atoms, 45 k-points, bands at 23 k-points): 29 s on 4 vCPUs (Intel Xeon).", "r²SCAN+rVV10+SOC single point with band energies, 2 runs (12 atoms, 24 k-points): 18 s (bands at 15 k-points) and 32 s (with a search for the band edges over many further k-points) on 16 vCPUs (Intel Xeon).", "Together these used 34 vCPU-minutes."]}}